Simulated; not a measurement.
{"what": "The passage of one Li atom through graphene with a trivacancy.", "series": ["Metals through graphene with a trivacancy (the metal changes)", "Li through openings in graphene (the opening changes)"], "method": "Plane-wave PAW DFT in our DFT code, with a smooth cutoff about 390 eV, Gaussian smearing of 0.05 eV, a dipole correction and a search for lower electronic states at each minimum and top. Structures, and every value that names no other method, are from r²SCAN+rVV10 on a shifted 2×2 k-mesh, at its own lattice constant. The values of HSE06+rVV10, rev-vdW-DF2, RPBE are single points at those structures, and not their own minima or saddles. HSE06's rVV10 has our DFT code's own fitted damping. RPBE has no dispersion. Each value under energies includes the change that r²SCAN+rVV10 gave on a shifted 4×4 k-mesh. The periodic cell is neutral, with one guest, and the sheet free-standing, with no substrate, metal film or field. Energies are static, with no zero-point or thermal terms, and with collinear spin and no spin–orbit coupling.", "search": "The learned potential PET-MAD-S 1.6 proposed the structures: it dropped the atom on up to ten spots of each face (or of one, where they're alike) and put it at 16 random places in the sheet, all within 2.9 Å of the defect's middle, and relaxed 2 ways through, of which 1 had its minima relaxed in DFT. The minima and tops given here were then relaxed in r²SCAN+rVV10, with every atom free and the cell fixed, the tops by a climbing elastic band. The atom was also dropped into the widest channel in r²SCAN+rVV10 itself. The path is the lowest over all those hops, which may be joined through copies by symmetry. Hops that looked far lower than the highest weren't climbed. No path was tried on which the atom stays behind in place of one of the sheet's, so a lower route may exist.", "lab_check": "The barriers are unchecked, as we found no measured one for a metal's passage through a known opening. Against related measurements, mostly on supported sheets or bulk crystals, r²SCAN+rVV10 missed two of our marks. Taking a top under the free atom's energy plus 0.3 eV as passable, it gave 4 of 5 reported outcomes (3 of them inferred with DFT's help), but not the only one that was blocked, Au at bilayer silica. For K on graphene it gave a binding 46% (0.46 eV) stronger, and a height just over 7% lower, than those on graphite, against marks of 25% and 7%. It met our marks on 6 bond lengths in graphene's holes (1.2% off on average; 4 are EXAFS fits of N-doped carbon powders) and on adatoms' sites and magnetism (5 of 6 right, but not Co's site).", "known_errors": "The search can miss a lower path or minimum. A second one, with other random starts and twice the effort, moved 5 of 58 random cases' barriers by over 0.1 eV: one down by 0.4 eV (53%), and four up by 8 to 14%. Another learned potential led DFT to a barrier over 0.1 eV lower in 2 of 27 (by 4 to 5%), and to such a deeper minimum in 1 of 28 (by 7% of its binding). Cells about twice as large moved 10 barriers by 0.05 eV on average (1.5% of their mean, but 45% of the smallest), and their binding energies by up to 7%, though the cases that depend most on the k-mesh weren't among them. In 4 cases VASP, on the same structures, differed by up to 0.02 eV in the barrier (at most 8%) and up to 0.13 eV in the binding energy (29% of that one).", "definitions": "A minimum counts if the guest has pulled none of the sheet's atoms from its place and lies within 3.7 Å of the defect's axis, or else only where no other was found. A landing is the lowest such one that an atom dropped from that side relaxed into, which can lie within the sheet, or at which the proposed paths stopped at over 0.5 Å from the middle on that side, if the way from there has the same top. A barrier is the path's top over that landing, so it leaves out the energy to get away again afterwards. The binding energy is the free atom's and the empty sheet's, less that of the deepest minimum that counts, which needn't lie on the path. A height is over the sheet's middle plane, as that lies about the atom. The solid metal is bcc Li.", "empty_sheet": {"cell": "C69", "unstrained_lattice_constant_A": 2.455, "faces_are_alike": true, "widest_straight_channel_radius_to_the_nuclei_A": 1.91, "buckling_A": 0.0, "cell_moment_muB": {"r²SCAN+rVV10": 1.0, "HSE06+rVV10": 1.0, "rev-vdW-DF2": 1.0, "RPBE": 1.0}, "about_the_moments": "On the finer k-mesh r²SCAN+rVV10 gives the cell 0.5 μB, so these moments, and the splitting of any levels, come partly from the coarser one.", "work_function_of_the_upper_face_eV": 4.8, "about": "This is the lowest form that was found from starts near the plain cut. One whose atoms have hopped to other sites could be lower.", "largest_move_as_the_opening_relaxed_A": 0.47}, "free_atom_moment_muB": {"r²SCAN+rVV10": 1.0, "HSE06+rVV10": 1.0, "rev-vdW-DF2": 1.0, "RPBE": 1.0}, "outcome": "In r²SCAN+rVV10 the opening holds the atom 1.8 eV more tightly than the perfect sheet does, so getting away costs more than passing.", "energies": {"barrier_from_above_eV": {"r²SCAN+rVV10": 0.3, "HSE06+rVV10": 0.33, "rev-vdW-DF2": 0.38, "RPBE": 0.49}, "binding_energy_eV": {"r²SCAN+rVV10": 3.22, "HSE06+rVV10": 3.29, "rev-vdW-DF2": 3.27, "RPBE": 2.96}, "top_over_the_free_atom_eV": {"r²SCAN+rVV10": -2.92, "HSE06+rVV10": -2.96, "rev-vdW-DF2": -2.9, "RPBE": -2.47}, "deepest_minimum_over_the_solid_metal_eV": {"r²SCAN+rVV10": -1.6}, "top_over_the_solid_metal_eV": {"r²SCAN+rVV10": -1.3}, "deepest_minimum_over_an_adatom_on_the_perfect_sheet_eV": {"r²SCAN+rVV10": -1.84, "HSE06+rVV10": -1.97, "rev-vdW-DF2": -1.96, "RPBE": -1.93}, "top_over_an_adatom_on_the_perfect_sheet_eV": {"r²SCAN+rVV10": -1.54, "HSE06+rVV10": -1.63, "rev-vdW-DF2": -1.59, "RPBE": -1.44}}, "agreement": {"barrier_from_above": "The 4 functionals span 0.19 eV (63% of r²SCAN+rVV10's value), and agree on the sign.", "binding_energy": "The 4 functionals span 0.33 eV (10% of r²SCAN+rVV10's value), and agree on the sign.", "top_over_the_free_atom": "The 4 functionals span 0.49 eV (17% of r²SCAN+rVV10's value), and agree on the sign."}, "rates": {"about": "log₁₀ of the passages a second of an atom at the upper landing, by Arrhenius's law with an assumed, and not calculated, attempt frequency of 10¹³ per second. It leaves out getting away on the far side, and the atom's leaving by easier ways.", "at_100_C": {"r²SCAN+rVV10": 8.9, "HSE06+rVV10": 8.5, "rev-vdW-DF2": 7.9, "RPBE": 6.4, "spread_in_decades": 2.6}, "at_400_C": {"r²SCAN+rVV10": 10.8, "HSE06+rVV10": 10.5, "rev-vdW-DF2": 10.2, "RPBE": 9.3, "spread_in_decades": 1.4}}, "landing_from_above": {"height_A": 1.12, "nearest_neighbours_A": {"C": [2.01, 2.24, 2.25]}, "guest_hirshfeld_moment_muB": 0.0, "guest_bader_charge_e": 0.9, "largest_move_of_a_sheet_atom_A": 0.32, "cell_moment_muB": {"r²SCAN+rVV10": 0.0, "HSE06+rVV10": 0.0, "rev-vdW-DF2": 0.0, "RPBE": 0.0}, "work_function_of_the_upper_face_eV": 4.59}, "top_of_the_path": {"height_A": -0.0, "nearest_neighbours_A": {"C": [1.87, 1.99, 2.0, 2.08]}, "guest_hirshfeld_moment_muB": 0.0, "guest_bader_charge_e": 0.87, "largest_move_of_a_sheet_atom_A": 0.18, "cell_moment_muB": {"r²SCAN+rVV10": 0.0, "HSE06+rVV10": 1.0, "rev-vdW-DF2": 0.0, "RPBE": 0.0}, "about_the_moments": "On the finer k-mesh r²SCAN+rVV10 gives the cell 0.49 μB, so these moments, and the splitting of any levels, come partly from the coarser one.", "work_function_of_the_upper_face_eV": 4.72, "energy_of_bending_the_sheet_alone_eV": 0.38}, "path": {"about": "From above to below, in r²SCAN+rVV10, without the finer mesh. Energies count from the landing from above, and the images' include the smearing's entropy.", "steps": [{"minimum_eV": 0.0, "height_A": 1.12, "nearest_neighbours_A": {"C": [2.01, 2.24, 2.25]}}, {"hop": "climbed", "top_eV": 0.3, "images_height_A": [1.12, 0.66, -0.0, -0.65, -1.12], "images_eV": [0.0, 0.13, 0.3, 0.13, 0.0], "images_cell_moment_muB": [0, 0, 0, 0, 0]}, {"minimum_eV": 0.0, "height_A": -1.12, "nearest_neighbours_A": {"C": [2.01, 2.24, 2.25]}}], "crosses_this_far_from_the_axis_A": 0.3}, "structures": {"about": "Cartesian positions in Å, from r²SCAN+rVV10, of the guest and of 24 of the sheet's atoms about its way.", "cell": [[14.728, 0.0, 0.0], [-7.364, 12.755, 0.0], [0.0, 0.0, 14.0]], "empty": ["C -1.23 2.19 0.00", "C 0.00 1.60 0.00", "C -1.24 3.63 0.00", "C 2.44 -4.03 0.00", "C 1.39 -1.63 0.00", "C 2.46 -2.60 0.00", "C 2.37 -0.11 0.00", "C 3.69 -0.62 0.00", "C 1.23 2.19 0.00", "C 2.40 1.37 0.00", "C 0.00 4.33 0.00", "C 1.24 3.63 0.00", "C 3.74 -2.02 0.00", "C 3.64 2.16 0.00", "C -3.69 -0.61 0.00", "C -2.44 -4.03 0.00", "C -3.74 -2.02 0.00", "C -2.46 -2.60 0.00", "C -2.38 -0.10 0.00", "C -3.65 2.17 0.00", "C -2.40 1.37 0.00", "C 0.00 -3.87 0.00", "C -1.38 -1.64 0.00", "C 0.00 -2.23 0.00"], "landing_from_above": ["Li 0.01 -0.33 1.16", "C -1.19 2.20 0.12", "C 0.00 1.49 0.30", "C -1.23 3.63 0.02", "C 2.45 -4.03 -0.01", "C 1.40 -1.64 -0.01", "C 2.47 -2.60 0.00", "C 2.37 -0.09 0.01", "C 3.68 -0.61 0.00", "C 1.19 2.19 0.11", "C 2.38 1.39 0.04", "C 0.00 4.34 0.02", "C 1.23 3.63 0.02", "C 3.74 -2.01 0.00", "C 3.63 2.17 -0.01", "C -3.69 -0.61 0.01", "C -2.45 -4.03 -0.01", "C -3.74 -2.01 0.00", "C -2.47 -2.60 0.00", "C -2.39 -0.08 0.02", "C -3.64 2.18 0.00", "C -2.39 1.40 0.04", "C 0.00 -3.88 -0.02", "C -1.39 -1.66 -0.01", "C 0.00 -2.26 -0.03"], "top_of_the_path": ["Li -0.01 -0.33 0.00", "C -1.20 2.24 0.00", "C 0.00 1.54 0.00", "C -1.23 3.67 0.00", "C 2.45 -4.06 0.00", "C 1.36 -1.78 0.00", "C 2.47 -2.64 0.00", "C 2.41 -0.02 0.00", "C 3.68 -0.60 0.00", "C 1.19 2.24 0.00", "C 2.39 1.44 0.00", "C 0.00 4.37 0.00", "C 1.23 3.66 0.00", "C 3.73 -2.01 0.00", "C 3.65 2.19 0.00", "C -3.68 -0.60 0.00", "C -2.45 -4.07 0.00", "C -3.73 -2.01 0.00", "C -2.47 -2.64 0.00", "C -2.43 0.00 0.00", "C -3.65 2.20 0.00", "C -2.40 1.45 0.00", "C 0.00 -3.96 0.00", "C -1.34 -1.81 0.00", "C 0.01 -2.41 0.00"]}, "run_times": ["relaxation with r²SCAN+rVV10 in our DFT code (2 atoms): 4 s on 8 vCPUs (AMD EPYC).", "starting structures, relaxed by the learned potential PET-MAD-S 1.6 (69 atoms): 50 s on 4 vCPUs (AMD EPYC).", "r²SCAN+rVV10 relaxations in our DFT code, with searches for lower electronic states, 21 runs (69 to 70 atoms): 84 to 219 s each on 16 vCPUs (AMD EPYC).", "a search for resting places and paths, by the learned potential PET-MAD-S 1.6 (70 atoms): 136 s on 8 vCPUs (Intel Xeon).", "r²SCAN+rVV10 climbing elastic band in our DFT code, with a search for lower electronic states at its top (70 atoms): 389 s on 16 vCPUs (AMD EPYC).", "single points in our DFT code, with searches for lower electronic states, by r²SCAN+rVV10, rev-vdW-DF2, RPBE, 4 runs (1 to 70 atoms): 26 to 500 s each on 16 vCPUs (AMD EPYC).", "HSE06+rVV10 single point in our DFT code, started from r²SCAN+rVV10's, with searches for lower electronic states, 4 runs (1 to 70 atoms): 13 to 76 s each on one H200.", "single points in our DFT code, with searches for lower electronic states, by r²SCAN+rVV10 (69 atoms): 97 s on 16 vCPUs (AMD EPYC).", "r²SCAN+rVV10 relaxation of the solid metal in our DFT code (1 atoms): 7 s on 8 vCPUs (AMD EPYC)."]}